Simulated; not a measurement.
{"step": "SiHF* → SiH* + F*", "face": "Mo(321)", "about": "Part of a network of reactions for the thermal atomic layer deposition of Mo on itself. The slab was cut from the crystal at rev-vdW-DF2's lattice (a = 3.149 Å), and is 8.2 Å thick, with its lowest 45% of atoms held. It has narrow (110) terraces, between close-packed steps. In rev-vdW-DF2's tests of this slab with Cl, CO and an adatom, a finer k-mesh than the energies' moved an energy of adsorption by up to 0.02 eV (0.9%), a wider cell (where the site was the same) by 0.010 eV (0.5%), and more held layers by 0.007 eV (0.4%), where the percentages are of those energies' mean size.", "method": "Plane-wave PAW DFT in our DFT code. rev-vdW-DF2 made the structures and vibrations, from starts that learned potentials proposed, and r²SCAN+rVV10, optB88-vdW and RPBE are single points on those structures. optB88-vdW is close kin to rev-vdW-DF2, so their agreement shows little, and RPBE has no dispersion, so it binds large fragments too weakly. A star marks what is adsorbed. Each fragment is alone in its cell on a clean face, where a film that grows is crowded and rough. Energies are electronic, with no zero-point energy unless they say so. The slab is Mo66, with its lowest 30 atoms held, in a cell of 1.11 nm² by 22.5 Å, with a dipole correction. Its k-mesh is 2×2 shifted for structures and 3×3 for energies, which are extrapolated from a Gaussian smearing of 0.2 eV. Each energy had a search for lower electronic states. rev-vdW-DF2's also tested for a magnet, and the other methods have spin only where it found one. Wavenumbers are with the slab held still, so by the reduced mass the stretch of a bond to one of its atoms is too low, by up to about half where that atom is much the lighter. Reactants and products are each at their lowest found, and apart, from runs that aren't among those timed here. Atoms count as bonded within 1.22 times the sum of their covalent radii plus 0.1 Å, and hollows of different stacking aren't told apart.", "search": "The learned potential PET-MAD began 18 scans and 40 guesses with the bonds half made, and refined the lowest, which it also tried at 24 other places. Another learned potential climbed from 32 copies of the lowest tops. DFT tried 2 of the lowest paths, and a lower one may exist. Moves between sites and conformers are taken to be faster than the step. One calculator jumped between all these structures, which is the likely cause of any warning on its trajectory's energy.", "known_errors": ["Against 15 barriers of small molecules on Ru, Rh, Ir and NiAl, derived from measurements (three are those of functionals that match molecular beams, one of them RPBE), the mean absolute error was 0.41 eV (46% of the mean size) in rev-vdW-DF2, 0.50 (55%) in r²SCAN+rVV10, 0.35 (39%) in optB88-vdW and 0.16 (18%) in RPBE. On average rev-vdW-DF2 put the 7 from the gas 0.56 eV (77%) too low, the 5 splittings on the surface 0.29 eV (31%) too low and the 3 recombinations 0.28 eV (22%) too high. In rev-vdW-DF2, 29 differences between them of over 0.2 eV (0.87 on average) were 58% off, and 86% had the right sign. So rev-vdW-DF2 missed our pass mark (0.2 eV and 25%, with differences under 50% off and 85% right in sign). RPBE met it. Trends between faces are barely tested. No measured case had a halogen, a precursor or a large ligand, or was on Mo or a silicide.", "A random 162 steps were searched again on PET-MAD alone, about three times as hard and from another seed. In rev-vdW-DF2 its top was over 0.1 eV lower (about 14% of a typical barrier) in 24, and that much higher in 11. Only 10 of the lower ones were converged saddles that lead to the products, and those were at most 0.5 eV lower.", "As a test of the program alone, VASP made r²SCAN+rVV10 single points on the same structures for 1099 steps of smaller fragments without spin. Its barriers differed from our DFT code's by a mean 0.004 eV (0.6% of their mean size), and by at most 0.03."], "outcome": "The top is a saddle that was converged on DFT's forces, with a negative curvature along its mode. DFT relaxations from its two sides gave the structures before and after it. Those could stop at 0.05 eV/Å, so either may be a shelf and no true minimum.", "top_above_the_reactants_eV": {"rev-vdW-DF2": 0.41, "r²SCAN+rVV10": 0.49, "optB88-vdW": 0.41, "RPBE": 0.51, "range": "0.10 eV, 22% of their mean size (0.08 eV without RPBE)"}, "reaction_energy_eV": {"rev-vdW-DF2": -0.52, "r²SCAN+rVV10": -0.61, "optB88-vdW": -0.52, "RPBE": -0.44, "range": "0.17 eV, 33% of their mean size (0.09 eV without RPBE)", "signs": "agree"}, "rates": {"about": "By transition-state theory, at kT/h over the highest in free energy of the top and the two sides, with no tunnelling, diffusion or count of equivalent paths. Where two fragments meet, a constant is per site, and is to be multiplied by both coverages. The adsorbate's atoms vibrate harmonically on a rigid slab, with imaginary modes and those under 50 cm⁻¹ raised to that, which understates the entropy of what is loosely bound.", "°C": [200, 300, 400], "forward": {"rev-vdW-DF2_zero_point_change_to_the_top_eV": -0.02, "rev-vdW-DF2_prefactor_over_the_top_at_300_°C_per_s": "2.1e+12", "log10_rate_constant_per_s": {"rev-vdW-DF2": [8.1, 8.9, 9.4], "r²SCAN+rVV10": [7.3, 8.2, 8.8], "optB88-vdW": [8.2, 8.9, 9.4], "RPBE": [7.1, 8.1, 8.7], "range": [1.1, 0.8, 0.7], "range_without_RPBE": [0.9, 0.7, 0.6]}}, "backward": {"rev-vdW-DF2_zero_point_change_to_the_top_eV": 0.01, "rev-vdW-DF2_prefactor_over_the_top_at_300_°C_per_s": "3.6e+12", "log10_rate_constant_per_s": {"rev-vdW-DF2": [2.5, 4.3, 5.5], "r²SCAN+rVV10": [0.8, 2.8, 4.3], "optB88-vdW": [2.6, 4.4, 5.6], "RPBE": [2.4, 4.2, 5.4], "range": [1.8, 1.6, 1.3], "range_without_RPBE": [1.8, 1.6, 1.3]}}}, "in_rev-vdW-DF2": {"apart": {"SiHF*": "Si to 6 Mo; H to 1 Mo", "F*": "F to 2 Mo", "SiH*": "Si to 5 Mo; H to 1 Mo"}, "along_the_path": {"before": {"eV_against_the_top_on_the_structures_mesh": -0.43, "parting_F1–Si2_Å": 1.64, "bonded": "Si to 6 Mo; H to 1 Mo"}, "top": {"eV_against_the_top_on_the_structures_mesh": 0.0, "parting_F1–Si2_Å": 2.07, "bonded": "F to 1 Mo; Si to 6 Mo; H to 1 Mo"}, "after": {"eV_against_the_top_on_the_structures_mesh": -0.96, "parting_F1–Si2_Å": 4.14, "bonded": "F to 2 Mo; Si to 5 Mo; H to 1 Mo"}}, "at_the_top": {"bonds_to_the_slab_Å": {"F1–Mo(s)": [2.1], "Si2–Mo(s)": [2.49, 2.57, 2.63, 2.89, 2.96, 3.03], "H3–Mo(s)": [1.93]}, "own_bonds_Å": {"F1–Si2": 2.07, "Si2–H3": 1.65}, "bader_charge_e": -0.84, "bader_charges_e": {"F1": -0.77, "Si2": 0.48, "H3": -0.56}, "work_function_eV": {"clean": 4.45, "with_it": 4.7}, "d_band_centre_of_the_bonded_atoms_when_clean_eV": -0.2, "largest_move_of_a_slab_atom_Å": 0.19, "wavenumbers_cm-1": "185i 132 159 248 290 379 623 1022 1327", "structure_Å": "F1 0.00 0.00 1.75; Si2 1.76 -0.33 0.71; H3 1.63 -1.76 1.53; Mo(s) -1.12 -0.72 0.12; Mo(s) 0.79 -0.04 -1.57; Mo(s) 2.87 -1.92 -1.44; Mo(s) 1.79 2.35 -0.69; Mo(s) 3.78 0.48 -0.67; Mo(s) 0.91 -2.73 0.03"}}, "run_times": ["a search for a fragment's poses with the learned potential PET-MAD (69 atoms): 144 s on 16 vCPUs (AMD EPYC).", "a search for a step's saddles with the learned potential PET-MAD (69 atoms): 978 s on 16 vCPUs (Intel Xeon).", "rev-vdW-DF2 search for a saddle and its ends in our DFT code, with the learned potential PET-MAD choosing the steps (69 atoms): 1,019 s on 16 vCPUs (Intel Xeon).", "rev-vdW-DF2 relaxation of a slab in our DFT code (66 atoms): 29 s on 16 vCPUs (AMD EPYC).", "rev-vdW-DF2 single point on a slab in our DFT code, with a search for lower electronic states, 3 runs (66 to 69 atoms): 15 to 282 s each on 16 vCPUs (AMD EPYC).", "r²SCAN+rVV10 single point on a slab in our DFT code, with a search for lower electronic states, 2 runs (66 to 69 atoms): 109 to 151 s each on 16 vCPUs (AMD EPYC).", "optB88-vdW single point on a slab in our DFT code, with a search for lower electronic states, 2 runs (66 to 69 atoms): 31 to 45 s each on 16 vCPUs (AMD EPYC).", "RPBE single point on a slab in our DFT code, with a search for lower electronic states, 2 runs (66 to 69 atoms): 29 to 31 s each on 16 vCPUs (AMD EPYC).", "searches for saddles and their ends with a learned potential, and not DFT (69 atoms): 16 s on one shared H100.", "rev-vdW-DF2 force constants of an adsorbate by finite differences in our DFT code (69 atoms): 332 s on 16 vCPUs (Intel Xeon)."]}